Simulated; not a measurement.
{"formula": "MgSiN2", "space_group": "Pna2_1", "property": "point defect", "of": {"defect": "interstitial H"}, "method": {"name": "HSE06 supercell at one k-point, with the atoms held where r²SCAN left them after a search in PBEsol, and corrected for its size", "program": "VASP 6.6.1, with our DFT code for the band gap and the permittivities, and pydefect 0.10.1 for the correction", "known_error": "Hydrogen's levels were 0.09 eV from measured ones on average in eight semiconductors, though in wide gaps it came out deep where a shallow state is also seen."}, "notes": ["Charges from +1 to −1 were calculated, in a supercell of 64 atoms whose images lie 9.7 Å apart. There, at one mean-value k-point, away from Γ, VASP relaxed twelve defect structures with PBEsol, and then, with r²SCAN, the best at each charge that the defect held. A relaxation stops, often at its first step in the second functional, once it is predicted to gain under 4 meV more in the first or 8 meV in the second, and that gain is counted. One that runs out of steps may have up to 50 meV left. The size correction (after Kumagai and Oba) uses a static permittivity of 7.5 to 9.3 by axis.", "Only its likeliest places were calculated, so a lower one may have been missed. Only the nearest neighbours are listed, so longer bonds may be left out.", "The remaining notes are on the crystal's structure and ground state.", "The gap in r²SCAN is typically 20 to 30% too narrow, by our tests."], "caution": "Some of these results are doubtful; see the notes after them.", "structure": {"cell": {"a": 5.271, "b": 6.454, "c": 4.985}, "sites": [["Mg", "4a", 0.0846, 0.1228, 0], ["Si", "4a", 0.0701, 0.6255, 0.0124], ["N", "4a", 0.0484, 0.5953, 0.3594], ["N", "4a", 0.1094, 0.1557, 0.423]], "relaxed_in": "r²SCAN", "starting_structure": "a calculated one from the Materials Project"}, "values": {"host_band_gap_eV": 5.53, "stable_charges": [1, -1], "transition_levels": [{"charges": "+1/-1", "above_valence_band_eV": 3.36, "below_conduction_band_eV": 2.17}]}, "ground_state": {"method": "r²SCAN", "program": "our DFT code", "energy_above_hull_meV_per_atom": 0, "magnetic_order": "none"}, "notes_on_the_results": {"notes": ["VASP then ran HSE06 on three of the defect's structures and on the perfect cell, with the atoms held. Those are the states that were stable in r²SCAN or might become so, and the hybrid hasn't tested any other charge. The valence-band top is the perfect cell's highest level, moved by r²SCAN's step from its k-point to the true top, and the gap of 5.5 eV is HSE06's by our DFT code.", "As the Fermi level rises through the gap, the defect's charge goes from +1 to −1. (+1/−1) lies 3.36 eV above the valence-band top and 2.17 eV below the conduction-band bottom. It takes more than one electron at once (negative U), and there the charge 0 lies 0.91 eV higher.", "Counting from the valence-band top, the study from r²SCAN's energies, in the same gap, has (+1/−1) at 3.35 eV.", "At a charge of +1, it has 1 N at 1.04 Å. At a charge of −1, it has 1 Si at 1.68 Å and 2 Mg at 1.85 to 2.09 Å.", "HSE06 often makes so wide a gap too narrow, by a few tenths of an eV or, in the widest, by over 2 eV, so levels may lie further from one edge or both than is given, and one just inside the true gap may be missed.", "The remaining notes are on the crystal's structure and ground state.", "Learned potentials relaxed some other structures of this formula and put them higher, and DFT didn't calculate them, so one may still be lower."]}, "run_times": {"this_property": ["Our DFT code, r²SCAN single point (16 atoms, 72 k-points): 8 s on 4 vCPUs (Intel Xeon).", "Our DFT code, HSE06 single point with band energies (16 atoms, 36 k-points, bands at 1 k-point): 19 s on 16 vCPUs (AMD EPYC).", "Our DFT code, r²SCAN single point with band energies (16 atoms, 108 k-points, bands at 4 k-points): 9 s on 4 vCPUs (AMD EPYC).", "Our DFT code, r²SCAN DFPT Γ-point phonons, permittivity and Born charges with their ground state (16 atoms, 72 k-points, 288-point k-mesh for the field's response in a reduced basis): 4.5 min on 16 vCPUs (AMD EPYC).", "pydefect, finite-size charge corrections, 14 runs: 2 to 3 s each on 4 vCPUs, summing to 29 s.", "Its runs, timed or not, include those on the perfect crystal, and the semilocal search for the defect's structures."]}}